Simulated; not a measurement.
{"formula": "KFe3(SO4)2(OH)6", "space_group": "R-3m", "property": "shifts of the vibrations at Γ with pressure", "method": {"name": "harmonic modes at Γ, from force constants by displacements in r²SCAN+U, in cells with 2% less and more volume, with the shape and atoms relaxed, in the same magnetic order", "program": "The DFT code, with our own scripts for the modes and their slopes", "known_error": "We haven't tested a magnet's slopes against measurement, but in 14 insulators without moments, half of 62 measured slopes, all under 10 cm⁻¹ per GPa, were met within 0.4."}, "notes": ["A Grüneisen parameter is −d ln ν/d ln V, and a slope is that times the frequency over the bulk modulus, both at zero pressure and 0 K.", "In our tests, two codes' Grüneisen parameters differed by up to 0.15 for lines above 170 cm⁻¹, and mostly by up to 0.4 for those from 90 to 150, and none under 90 was compared. For a line near 90 cm⁻¹ that pressure softens fast, they were −5.9 and −4.4.", "Polar modes are taken at their transverse frequencies.", "The magnetic order lowers the symmetry, and so splits some lines. Their means are given.", "The remaining notes are on the crystal's structure and ground state.", "In our tests on oxides, the gap in r²SCAN with a U missed measured ones by 0.5 eV on average, and was about as often too wide as too narrow.", "r²SCAN+U can choose the wrong magnetic order, or give one to a crystal that really has none."], "caution": "The crystal's structure or ground state is in some doubt; see the notes after the results.", "structure": {"cell": {"a": 7.335, "c": 17.155}, "sites": [["K", "3a", 0, 0, 0], ["Fe", "9d", 0.5, 0, 0.5], ["H", "18h", 0.1366, 0.8634, 0.5552], ["S", "6c", 0, 0, 0.3092], ["O", "6c", 0, 0, 0.3947], ["O", "18h", 0.1103, 0.8897, 0.7199], ["O", "18h", 0.1273, 0.8727, 0.1356]], "relaxed_in": "r²SCAN+U (U = 2.5 eV on Fe)", "starting_structure": "a calculated one from the Materials Project"}, "values": {"highest_mode_slope_cm-1_per_GPa": -15.1, "highest_mode_gruneisen_parameter": -0.2, "least_gruneisen_parameter_of_modes_from_50_cm-1": -1.3, "modes": [{"frequency_cm-1": 93, "symmetry": "Eu", "allowed_in": "infrared", "gruneisen_parameter": 2.2, "slope_cm-1_per_GPa": 4.2, "kinetic_energy_and_motion": "K 64%, Fe 18%"}, {"frequency_cm-1": 109, "symmetry": "A1u", "allowed_in": "neither Raman nor infrared", "gruneisen_parameter": 0.7, "slope_cm-1_per_GPa": 1.5, "kinetic_energy_and_motion": "Fe 51%, O 47%"}, {"frequency_cm-1": 134, "symmetry": "A2g", "allowed_in": "neither Raman nor infrared", "gruneisen_parameter": -1.3, "slope_cm-1_per_GPa": -3.6, "kinetic_energy_and_motion": "O 100%; turns SO₄ groups"}, {"frequency_cm-1": 136, "symmetry": "Eg", "allowed_in": "Raman", "gruneisen_parameter": 1.0, "slope_cm-1_per_GPa": 2.9, "kinetic_energy_and_motion": "O 69%, S 31%; shifts SO₄ groups"}, {"frequency_cm-1": 145, "symmetry": "Eu", "allowed_in": "infrared", "gruneisen_parameter": 1.7, "slope_cm-1_per_GPa": 5.1, "kinetic_energy_and_motion": "Fe 46%, O 26%, K 25%"}, {"frequency_cm-1": 159, "symmetry": "Eu", "allowed_in": "infrared", "gruneisen_parameter": 0.8, "slope_cm-1_per_GPa": 2.6, "kinetic_energy_and_motion": "O 61%, Fe 25%"}, {"frequency_cm-1": 174, "symmetry": "A2u", "allowed_in": "infrared", "gruneisen_parameter": 2.47, "slope_cm-1_per_GPa": 8.8, "kinetic_energy_and_motion": "K 83%"}, {"frequency_cm-1": 176, "symmetry": "A1u", "allowed_in": "neither Raman nor infrared", "gruneisen_parameter": 0.43, "slope_cm-1_per_GPa": 1.5, "kinetic_energy_and_motion": "O 64%, Fe 36%; turns SO₄ groups"}, {"frequency_cm-1": 200, "symmetry": "Eu", "allowed_in": "infrared", "gruneisen_parameter": 0.04, "slope_cm-1_per_GPa": 0.2, "kinetic_energy_and_motion": "Fe 67%, O 31%"}, {"frequency_cm-1": 205, "symmetry": "Eg", "allowed_in": "Raman", "gruneisen_parameter": 0.95, "slope_cm-1_per_GPa": 4.0, "kinetic_energy_and_motion": "O 97%; shifts OH groups"}, {"frequency_cm-1": 223, "symmetry": "Eg", "allowed_in": "Raman", "gruneisen_parameter": 1.15, "slope_cm-1_per_GPa": 5.3, "kinetic_energy_and_motion": "O 99%; turns SO₄ groups"}, {"frequency_cm-1": 224, "symmetry": "A1g", "allowed_in": "Raman", "gruneisen_parameter": 0.55, "slope_cm-1_per_GPa": 2.5, "kinetic_energy_and_motion": "O 69%, S 30%; shifts SO₄ groups"}, {"frequency_cm-1": 232, "symmetry": "Eu", "allowed_in": "infrared", "gruneisen_parameter": 0.9, "slope_cm-1_per_GPa": 4.3, "kinetic_energy_and_motion": "O 79%, Fe 17%"}, {"frequency_cm-1": 243, "symmetry": "A2u", "allowed_in": "infrared", "gruneisen_parameter": 1.18, "slope_cm-1_per_GPa": 5.9, "kinetic_energy_and_motion": "O 80%; shifts OH groups"}, {"frequency_cm-1": 247, "symmetry": "Eu", "allowed_in": "infrared", "gruneisen_parameter": 0.93, "slope_cm-1_per_GPa": 4.7, "kinetic_energy_and_motion": "O 69%, Fe 30%"}, {"frequency_cm-1": 291, "symmetry": "A2u", "allowed_in": "infrared", "gruneisen_parameter": 0.2, "slope_cm-1_per_GPa": 1.2, "kinetic_energy_and_motion": "Fe 48%, O 40%"}, {"frequency_cm-1": 293, "symmetry": "A1g", "allowed_in": "Raman", "gruneisen_parameter": 0.74, "slope_cm-1_per_GPa": 4.5, "kinetic_energy_and_motion": "O 94%; shifts OH groups"}, {"frequency_cm-1": 327, "symmetry": "A2u", "allowed_in": "infrared", "gruneisen_parameter": 0.04, "slope_cm-1_per_GPa": 0.3, "kinetic_energy_and_motion": "Fe 71%, O 26%"}, {"frequency_cm-1": 349, "symmetry": "Eg", "allowed_in": "Raman", "gruneisen_parameter": 1.11, "slope_cm-1_per_GPa": 8.0, "kinetic_energy_and_motion": "O 93%; shifts OH groups"}, {"frequency_cm-1": 427, "symmetry": "A2g", "allowed_in": "neither Raman nor infrared", "gruneisen_parameter": 1.24, "slope_cm-1_per_GPa": 10.9, "kinetic_energy_and_motion": "O 94%; shifts OH groups"}, {"frequency_cm-1": 427, "symmetry": "A1g", "allowed_in": "Raman", "gruneisen_parameter": 0.78, "slope_cm-1_per_GPa": 6.8, "kinetic_energy_and_motion": "O 93%; shifts OH groups"}, {"frequency_cm-1": 438, "symmetry": "A2u", "allowed_in": "infrared", "gruneisen_parameter": 1.02, "slope_cm-1_per_GPa": 9.2, "kinetic_energy_and_motion": "O 57%, Fe 33%; shifts OH groups"}, {"frequency_cm-1": 442, "symmetry": "Eu", "allowed_in": "infrared", "gruneisen_parameter": 0.47, "slope_cm-1_per_GPa": 4.3, "kinetic_energy_and_motion": "O 76%, Fe 21%"}, {"frequency_cm-1": 446, "symmetry": "Eg", "allowed_in": "Raman", "gruneisen_parameter": 0.19, "slope_cm-1_per_GPa": 1.7, "kinetic_energy_and_motion": "O 96%; bends SO₄ groups"}, {"frequency_cm-1": 463, "symmetry": "Eu", "allowed_in": "infrared", "gruneisen_parameter": 0.64, "slope_cm-1_per_GPa": 6.1, "kinetic_energy_and_motion": "O 74%, Fe 23%; stretches Fe–O"}, {"frequency_cm-1": 496, "symmetry": "Eu", "allowed_in": "infrared", "gruneisen_parameter": 1.09, "slope_cm-1_per_GPa": 11.1, "kinetic_energy_and_motion": "O 79%, Fe 15%; shifts OH groups"}, {"frequency_cm-1": 509, "symmetry": "A1u", "allowed_in": "neither Raman nor infrared", "gruneisen_parameter": 1.31, "slope_cm-1_per_GPa": 13.7, "kinetic_energy_and_motion": "O 80%; shifts OH groups"}, {"frequency_cm-1": 555, "symmetry": "Eg", "allowed_in": "Raman", "gruneisen_parameter": 0.8, "slope_cm-1_per_GPa": 9.2, "kinetic_energy_and_motion": "O 69%, H 28%; stretches Fe–O"}, {"frequency_cm-1": 575, "symmetry": "A2u", "allowed_in": "infrared", "gruneisen_parameter": 0.81, "slope_cm-1_per_GPa": 9.6, "kinetic_energy_and_motion": "H 82%; turns OH groups"}, {"frequency_cm-1": 576, "symmetry": "Eg", "allowed_in": "Raman", "gruneisen_parameter": 0.84, "slope_cm-1_per_GPa": 10.0, "kinetic_energy_and_motion": "H 53%, O 43%; stretches Fe–O"}, {"frequency_cm-1": 604, "symmetry": "Eu", "allowed_in": "infrared", "gruneisen_parameter": 0.16, "slope_cm-1_per_GPa": 2.0, "kinetic_energy_and_motion": "O 59%, S 20%, H 18%; bends SO₄ groups"}, {"frequency_cm-1": 613, "symmetry": "A1g", "allowed_in": "Raman", "gruneisen_parameter": 0.12, "slope_cm-1_per_GPa": 1.5, "kinetic_energy_and_motion": "O 81%, S 18%; bends SO₄ groups"}, {"frequency_cm-1": 617, "symmetry": "A2u", "allowed_in": "infrared", "gruneisen_parameter": 0.32, "slope_cm-1_per_GPa": 4.0, "kinetic_energy_and_motion": "O 73%, S 17%; bends SO₄ groups"}, {"frequency_cm-1": 637, "symmetry": "Eg", "allowed_in": "Raman", "gruneisen_parameter": 0.5, "slope_cm-1_per_GPa": 6.6, "kinetic_energy_and_motion": "O 61%, H 20%, S 19%; bends SO₄ groups"}, {"frequency_cm-1": 676, "symmetry": "Eu", "allowed_in": "infrared", "gruneisen_parameter": 1.0, "slope_cm-1_per_GPa": 13.9, "kinetic_energy_and_motion": "H 76%, O 20%; turns OH groups"}, {"frequency_cm-1": 787, "symmetry": "A1g", "allowed_in": "Raman", "gruneisen_parameter": 0.8, "slope_cm-1_per_GPa": 12.9, "kinetic_energy_and_motion": "H 96%; turns OH groups"}, {"frequency_cm-1": 968, "symmetry": "A2g", "allowed_in": "neither Raman nor infrared", "gruneisen_parameter": 0.28, "slope_cm-1_per_GPa": 5.6, "kinetic_energy_and_motion": "H 94%; turns OH groups"}, {"frequency_cm-1": 993, "symmetry": "A2u", "allowed_in": "infrared", "gruneisen_parameter": 0.18, "slope_cm-1_per_GPa": 3.7, "kinetic_energy_and_motion": "O 99%; stretches S–O symmetrically"}, {"frequency_cm-1": 995, "symmetry": "A1g", "allowed_in": "Raman", "gruneisen_parameter": 0.18, "slope_cm-1_per_GPa": 3.7, "kinetic_energy_and_motion": "O 99%; stretches S–O symmetrically"}, {"frequency_cm-1": 1008, "symmetry": "Eu", "allowed_in": "infrared", "gruneisen_parameter": 0.44, "slope_cm-1_per_GPa": 9.2, "kinetic_energy_and_motion": "H 73%, O 17%; turns OH groups"}, {"frequency_cm-1": 1015, "symmetry": "A1u", "allowed_in": "neither Raman nor infrared", "gruneisen_parameter": 0.42, "slope_cm-1_per_GPa": 8.8, "kinetic_energy_and_motion": "H 90%; turns OH groups"}, {"frequency_cm-1": 1019, "symmetry": "Eg", "allowed_in": "Raman", "gruneisen_parameter": 0.43, "slope_cm-1_per_GPa": 9.0, "kinetic_energy_and_motion": "H 76%, O 16%; turns OH groups"}, {"frequency_cm-1": 1078, "symmetry": "Eu", "allowed_in": "infrared", "gruneisen_parameter": 0.36, "slope_cm-1_per_GPa": 8.0, "kinetic_energy_and_motion": "O 46%, S 34%, H 20%; stretches S–O antisymmetrically"}, {"frequency_cm-1": 1099, "symmetry": "Eg", "allowed_in": "Raman", "gruneisen_parameter": 0.35, "slope_cm-1_per_GPa": 7.9, "kinetic_energy_and_motion": "O 49%, S 34%, H 17%; stretches S–O antisymmetrically"}, {"frequency_cm-1": 1144, "symmetry": "A1g", "allowed_in": "Raman", "gruneisen_parameter": -0.21, "slope_cm-1_per_GPa": -4.9, "kinetic_energy_and_motion": "O 55%, S 45%; stretches S–O antisymmetrically"}, {"frequency_cm-1": 1147, "symmetry": "A2u", "allowed_in": "infrared", "gruneisen_parameter": -0.29, "slope_cm-1_per_GPa": -6.8, "kinetic_energy_and_motion": "O 53%, S 46%; stretches S–O antisymmetrically"}, {"frequency_cm-1": 3557, "symmetry": "Eu", "allowed_in": "infrared", "gruneisen_parameter": -0.29, "slope_cm-1_per_GPa": -21.4, "kinetic_energy_and_motion": "H 94%; stretches O–H"}, {"frequency_cm-1": 3558, "symmetry": "Eg", "allowed_in": "Raman", "gruneisen_parameter": -0.29, "slope_cm-1_per_GPa": -21.3, "kinetic_energy_and_motion": "H 94%; stretches O–H"}, {"frequency_cm-1": 3590, "symmetry": "A2u", "allowed_in": "infrared", "gruneisen_parameter": -0.22, "slope_cm-1_per_GPa": -16.2, "kinetic_energy_and_motion": "H 94%; stretches O–H"}, {"frequency_cm-1": 3598, "symmetry": "A1g", "allowed_in": "Raman", "gruneisen_parameter": -0.2, "slope_cm-1_per_GPa": -15.1, "kinetic_energy_and_motion": "H 94%; stretches O–H"}], "bulk_modulus_GPa": 49, "percent_change_of_axes_for_1_percent_of_volume": {"a": 0.18, "c": 0.64}}, "ground_state": {"method": "r²SCAN+U", "program": "dft", "energy_above_hull_meV_per_atom": 0, "magnetic_order": "ferrimagnetic", "kind_of_order_is_decided_in_this_method": false}, "notes_on_the_results": {"notes": ["A separate calculation of its harmonic spectrum, by frozen waves, found no imaginary mode at its own wavevectors.", "The remaining notes are on the crystal's structure and ground state.", "Learned potentials relaxed some other structures of this formula and put them higher, and DFT didn't calculate them, so one may still be lower.", "The magnetic order is undecided, since the lowest states are too close to rank with confidence.", "The gap depends on the order: in r²SCAN+U and on the same k-points, another state, with opposed spins and no net moment, has a gap that is 0.34 eV wider.", "A non-collinear magnetic order, of which none was calculated, is likely to be lower.", "In its magnetic order, a distortion shifts atoms by up to 0.01 Å, which is averaged out in the structure that is given."]}, "run_times": {"this_property": ["r²SCAN+U relaxation in a fixed cell, 7 runs (26 atoms, 144 k-points, spin-polarised): from 30 s (3 steps) to 73 s (6 steps) on 16 vCPUs (AMD EPYC), summing to 5.9 min.", "r²SCAN+U finite-difference Γ-point phonons with their ground state, 3 runs (26 atoms, 60 k-points, spin-polarised): 12 to 16 min each on 16 vCPUs (Intel Xeon), summing to 40 min.", "Together these used 12 vCPU-hours."]}}